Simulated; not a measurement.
{"property": "how strain changes a hop's barrier", "host": "fcc Pt", "formula": "Pt", "defect": "an interstitial F", "symbol": "F_i", "method": "Plane-wave PAW DFT, in a supercell of 108 sites with 4×4×4 k-points, Methfessel–Paxton smearing of 0.2 eV and the defect's own symmetry, at 0 K and without vibrations, dispersion or spin–orbit coupling. The starts are the lowest form and the highest saddle of the lowest path for long-range travel that a search with elastic bands had found in r²SCAN, without strain and with an older build. PBEsol relaxed the atoms to 0.005 eV/Å without strain, and to 0.01 at each strain of the series. The saddle, to twice those forces, came from a minimum-mode search on 2×2×2 k-points that tested its curvature and order once but not its ends, and was mostly followed by relaxations across that mode and our own Newton steps along it. r²SCAN and RPBE each moved the atoms again, without strain. Each method has its own lattice and elastic constants, and its cutoff's middle is 510 eV in PBEsol, 570 eV in r²SCAN and 510 eV in RPBE. Each relaxed cell was searched for lower electronic states of that symmetry. A strained one starts from the unstrained structure and magnetic order, so another form may come lower under strain. Dipoles come from the stress less the perfect supercell's, averaged over the defect's own symmetry.", "known_error": "This kind missed its check against measurements. The main methods missed five measured migration volumes, all small and four of them in metals, by 93% of their mean size on average, and one in its sign. PBEsol came within 15% on average of ten activation volumes of diffusion in Cu, Ag, Au and Al, but those are mostly the vacancy's formation. Five interstitials' anisotropies at rest in bcc metals came within 4% on average, though four were measured only as one range. No compound or saddle's anisotropy was checked. The k-mesh suits the barrier and the migration volume, in which its error mostly cancels, but is coarse for each state's own relaxation volume and dipole. ", "definitions": "Strain and stress are positive in tension. The conventional cell's a lies along x and its b in the plane of x and y, and tensors are listed as xx, yy, zz, yz, xz and xy. The elastic dipole is minus the formation energy's slope in the strain, with the atoms' chemical potentials fixed. The relaxation volume is that energy's slope in the pressure, where 1 Å³ is 6.24 meV/GPa. It's the crystal's change of volume at a fixed number of sites. An atom's listed neighbours are only its nearest, and may leave out bonds that are over about a tenth longer. The barrier is the saddle's energy over the lowest form's, which needn't lie beside it, and leaves out the defect's formation. The migration dipole is the saddle's less the mean over the lowest form's orientations, and a positive migration volume means that pressure raises the barrier. Under biaxial strain the crystal is a film on the named plane with a free face, and under uniaxial stress a bar along the named direction with free sides, both by linear elasticity. Slopes are for the printed orientation under each equivalent plane or direction. The series takes at each sign the one that lowers the energy most, as if the defect could turn, and does so for the form and the saddle separately, so it gives the easiest copy of this hop, which needn't be enough for long-range travel. The barrier's slopes hold only while a strain splits the lowest form's orientations by less than kT.", "notes": ["r²SCAN has no value for the lowest form, since the perfect supercell fell into another electronic state.", "At a biaxial strain of -2% in PBEsol, the lowest form may have changed its form, as an atom moved 0.28 Å and its energy is 18 meV higher than the stresses account for.", "r²SCAN has no value for the saddle, since the perfect supercell fell into another electronic state."], "host_crystal": {"space_group": "Fm-3m", "a_b_c_Å": {"PBEsol": [3.918, 3.918, 3.918], "r²SCAN": [3.94, 3.94, 3.94], "RPBE": [3.992, 3.992, 3.992]}, "volume_per_atom_Å3": {"PBEsol": 15.03, "r²SCAN": 15.29, "RPBE": 15.91}, "bulk_modulus_GPa": {"PBEsol": 288, "r²SCAN": 272, "RPBE": 230}, "elastic_constants_in_PBEsol_GPa": {"C11": 359, "C12": 253, "C44": 76}}, "lowest_form": {"structure_in_PBEsol": {"point_group_within_0.04_Å": "-43m", "in_words": "One F lies between the sites, with 4 Pt at 2.08 Å. The host's other largest moves are Pt by 0.38 Å, Pt by 0.38 Å, Pt by 0.38 Å and Pt by 0.38 Å.", "nearest_atoms_Å": ["F 0.00 0.00 0.00", "Pt -1.20 1.20 1.20", "Pt -1.20 -1.20 -1.20", "Pt 1.20 1.20 -1.20", "Pt 1.20 -1.20 1.20"]}, "Bader_charges_and_volumes_in_PBEsol": "F -0.59 e and 7.2 Å³", "elastic_dipole_eV": {"PBEsol": [28.0, 28.0, 28.0, 0.0, 0.0, 0.0], "RPBE": [25.4, 25.4, 25.4, 0.0, 0.0, 0.0]}, "relaxation_volume_Å3": {"PBEsol": 15.6, "RPBE": 17.7}}, "saddle": {"structure_in_PBEsol": {"point_group_within_0.04_Å": "mm2", "in_words": "One F lies between the sites, with 2 Pt at 1.99 Å and 2 Pt at 2.35 Å. The host's other largest moves are Pt by 0.54 Å and Pt by 0.54 Å.", "nearest_atoms_Å": ["F 0.00 0.00 0.00", "Pt -1.76 0.94 0.00", "Pt 0.94 -1.76 0.00", "Pt 0.71 0.71 2.12", "Pt 0.71 0.71 -2.12"]}, "Bader_charges_and_volumes_in_PBEsol": "F -0.62 e and 7.2 Å³", "elastic_dipole_eV": {"PBEsol": [29.1, 29.1, 27.6, 0.0, 0.0, -6.3], "RPBE": [27.3, 27.3, 26.0, 0.0, 0.0, -5.7]}, "relaxation_volume_Å3": {"PBEsol": 15.9, "RPBE": 18.7}}, "hop": {"largest_moves_between_its_ends": "F by (0.0, 0.0, 2.0) Å", "barrier_eV": {"PBEsol": 0.7, "RPBE": 0.6}, "migration_dipole_eV": {"PBEsol": [1.1, 1.1, -0.4, 0.0, 0.0, -6.3], "RPBE": [1.9, 1.9, 0.6, 0.0, 0.0, -5.7]}, "migration_volume_Å3": {"PBEsol": 0.3, "RPBE": 1.0}, "slopes_of_the_barrier": {"meV_per_%_of_biaxial_strain": {"(1 1 1), (1 1 -1)": {"PBEsol": -98, "RPBE": -96}, "(1 -1 -1), (1 -1 1)": {"PBEsol": 89, "RPBE": 74}}, "meV_per_%_of_strain_under_uniaxial_stress": {"[1 0 0], [0 1 0]": {"PBEsol": -9, "RPBE": -9}, "[0 0 1]": {"PBEsol": 14, "RPBE": 10}}}, "classical_rates_with_an_assumed_prefactor_of_1e13_per_s": {"at_400_°C": {"log10_of_hops_per_s": {"PBEsol": 7.8, "RPBE": 8.5}, "factor_at_1_GPa_of_pressure": {"PBEsol": 0.96, "RPBE": 0.9}, "range_of_the_methods_in_decades": 0.7}}}, "agreement_of_the_methods": "Each of the defect's volumes and slopes has 2 methods. Of the 7 that aren't close to zero, they agree on every sign, and their range is a median 15% of the largest size.", "series_in_PBEsol": {"hydrostatic_pressure": {"volume_change_%": [-1.5, 0.0, 1.5], "pressure_GPa": [4.51, 0.0, -4.14], "lowest_form": {"mean_distance_from_F_to_its_4_nearest_Pt_Å": [2.064, 2.078, 2.093]}, "saddle": {"mean_distance_from_F_to_its_2_nearest_Pt_Å": [1.982, 1.993, 2.004]}, "barrier_eV": [0.706, 0.699, 0.688]}, "biaxial_strain_on_(1 1 1)_unless_another_is_named": {"strain_%": [-2.0, -1.0, 0.0, 1.0, 2.0], "stress_GPa": [-8.06, -3.65, 0.0, 3.17, 6.1], "volume_change_per_unit_strain": 0.78, "lowest_form": {"mean_distance_from_F_to_its_4_nearest_Pt_Å": [2.086, 2.074, 2.078, 2.087, 2.098]}, "saddle": {"plane": ["(1 -1 -1)", "(1 -1 -1)", null, "(1 1 1)", "(1 1 1)"], "mean_distance_from_F_to_its_2_nearest_Pt_Å": [1.986, 1.988, 1.993, 2.001, 2.012]}, "barrier_eV": [0.356, 0.548, 0.699, 0.604, 0.518]}, "uniaxial_stress_along_[1 0 0]_unless_another_is_named": {"strain_%": [-1.0, 0.0, 1.0], "stress_GPa": [-1.44, 0.0, 1.56], "volume_change_per_unit_strain": 0.17, "lowest_form": {"mean_distance_from_F_to_its_4_nearest_Pt_Å": [2.077, 2.078, 2.08]}, "saddle": {"direction": ["[0 0 1]", null, "[1 0 0]"], "mean_distance_from_F_to_its_2_nearest_Pt_Å": [1.996, 1.993, 1.996]}, "barrier_eV": [0.687, 0.699, 0.688]}}, "run_times": ["PBEsol relaxation and search for lower states of the perfect supercell, in the DFT code (108 atoms): 168 s on 32 vCPUs (AMD EPYC).", "PBEsol relaxation and search for lower states, in the DFT code (109 atoms): 188 s on 32 vCPUs (AMD EPYC).", "PBEsol relaxations and searches for lower states under strain of the perfect supercell, in the DFT code, 5 runs (108 atoms): 236 to 666 s each on 32 vCPUs (Intel Xeon).", "PBEsol relaxations and searches for lower states under strain, in the DFT code, 3 runs (109 atoms): 396 to 1,438 s each on 32 vCPUs (AMD EPYC, Intel Xeon).", "PBEsol saddle search, in the DFT code (109 atoms): 737 s on 32 vCPUs (Intel Xeon).", "PBEsol saddle search and search for lower states, in the DFT code (109 atoms): 1,154 s on 32 vCPUs (Intel Xeon).", "PBEsol saddle searches and searches for lower states under strain, in the DFT code, 3 runs (109 atoms): 843 to 4,557 s each on 32 vCPUs (AMD EPYC, Intel Xeon).", "PBEsol saddle searches and searches for lower states under strain, in the DFT code, in which at least one calculation stopped for want of memory (109 atoms): 496 s on 32 vCPUs (Intel Xeon).", "r²SCAN relaxation and search for lower states of the perfect supercell, in the DFT code (108 atoms): 297 s on 32 vCPUs (AMD EPYC).", "r²SCAN relaxation and search for lower states, in the DFT code (109 atoms): 990 s on 32 vCPUs (AMD EPYC).", "r²SCAN saddle search and search for lower states, in the DFT code, in which at least one calculation stopped for want of memory (109 atoms): 1,384 s on 32 vCPUs (AMD EPYC).", "r²SCAN saddle search and search for lower states, in the DFT code (109 atoms): 3,227 s on 32 vCPUs (Intel Xeon).", "RPBE relaxation and search for lower states of the perfect supercell, in the DFT code (108 atoms): 135 s on 32 vCPUs (Intel Xeon).", "RPBE relaxation and search for lower states, in the DFT code (109 atoms): 1,550 s on 32 vCPUs (AMD EPYC 9755).", "RPBE saddle search and search for lower states, in the DFT code (109 atoms): 2,301 s on 32 vCPUs (AMD EPYC 9755)."]}